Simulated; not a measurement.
{"material": "Pt(111) on YAlO₃(100) (orthorhombic perovskite structure)", "family": "metal films on oxides and halides", "design": {"metal": "Pt(111)", "substrate": "YAlO3(100)"}, "interface": "Pt(111) on YAlO₃(100) (orthorhombic perovskite structure)", "metal_structure": "fcc", "model": "A clean film on a clean face, at 0 K. It is strained to a common cell with at least six of its atoms to a layer, and never to a smaller one or a multiple of that, even where the two lattices match, so it usually meets the face at many different sites. The work of adhesion is the work to part them, or twice the metal's surface energy if that is less. The contact angle follows from it by the Young–Dupré equation.", "method": "r²SCAN+rVV10 with PAW at 450 eV, in the DFT code. The learned potential PET-MAD searched for the face's reconstruction and the film's placing, and DFT relaxed the lowest that it found, with the ceramic's lower half held and the film's outer layers rigid. There is no dipole correction. Each material's crystal and surface energy, and an insulator's band edges, were calculated once beforehand, and aren't among this design's timed runs.", "check_against_measurements": {"summary": "The work of adhesion was compared with published wetting, mostly read at second hand (Harding 1970, Ogino 1973, Li 1992, Gladkikh 2015, and others). Nearly all is of liquid drops, whose works were divided by 0.78, the median ratio of the liquids' measured tensions to the calculated surface energies. On 46 pairs, changes were 0.73 J/m² off, against 0.84 for predicting none, but changes of substrate alone were no better than predicting none, and Fe, Co and Ni on silica came out about 1 J/m² too low. So the least change is supported only for a change of metal. A single contact angle, fitted to all pairs, does better, at 0.60. Pairs that reacted in the laboratory were left out, though some are allowed here, such as Ti on MgO. The angle was not scored, and the height and the barrier are unchecked. Three pairs that were found later, on Y₂O₃ and BaTiO₃, were missed by 0.4 to 0.6 J/m², and leave those figures nearly as they are. Only 16 of the listed crystals were compared, so the rest are unchecked, as are films of Sb, Bi and compounds.", "properties": {"work of adhesion": {"bar": "missed, with an error in a change of 0.73 J/m² where at most 0.45 was allowed, and 73% of signs right where 80% were needed", "least_change_taken_as_resolved": "0.8 J/m²"}}, "failed": {"a work of adhesion's change between two substrates": "an error in a change of 0.68 J/m², against a bar of 0.45 and 0.60 for predicting no change"}}, "work_of_adhesion_J_per_m2": 1.42, "work_to_part_J_per_m2": 1.42, "work_to_part_before_sides_relax_J_per_m2": 1.72, "work_to_part_by_PET_MAD_J_per_m2": 1.0, "given_back_as_sides_relax_J_per_m2": {"film": 0.08, "ceramic": 0.22}, "contact_angle_degrees": 109, "metal_surface_energy_J_per_m2": 2.1, "ceramic_surface_energy_mean_of_both_faces_J_per_m2": 1.93, "first_layer_above_highest_ceramic_atom_angstrom": 2.04, "first_layer_to_nearest_ceramic_atom": {"Pt–O": {"least_angstrom": 2.1, "mean_angstrom": 2.69, "film_atoms": 11, "film_atoms_near_the_least": 4, "near_means_within_angstrom": 0.35}, "Pt–Y": {"least_angstrom": 2.76, "mean_angstrom": 3.39, "film_atoms": 11, "film_atoms_near_the_least": 2, "near_means_within_angstrom": 0.35}, "Pt–Al": {"least_angstrom": 3.13, "mean_angstrom": 3.54, "film_atoms": 11, "film_atoms_near_the_least": 5, "near_means_within_angstrom": 0.35}}, "in_the_top_angstrom_of_a_cell_of_the_bare_face": "4 O, 1 Y and 2 Al", "area_angstrom2": 76.1, "film_principal_strains": [0.0494, -0.0121], "angle_as_laid_between_film_shortest_in_plane_bond_and_face_shortest_repeat_degrees": 13.4, "k_mesh": [4, 3, 1], "electron_barrier_with_HSE06_edges_eV": 3.99, "ceramic_HSE06_gap_on_its_mesh_eV": 7.38, "barrier_range_over_the_middle_atoms_eV": 0.26, "barrier_definition": "The bulk's HSE06 conduction edge, lined up on the electrostatic potential at the slab's middle atoms, less the slab's r²SCAN+rVV10 Fermi level. The range is the span of those atoms' line-ups. That span is between single sites of a thin, relaxed slab, and isn't the mean's error. In 173 test designs the innermost atoms alone moved the mean by at most about 0.25 eV.", "bulk_HSE06_and_r2SCAN_edges_seconds_on_16_CPUs": 37, "crystals": ["YAlO₃ is indexed in Pnma, with a = 5.310 Å, b = 7.362 Å, c = 5.168 Å, as DFT relaxed it. It started from the Materials Project's entry mp-3792, which PET-MAD relaxed first."], "structure_relaxed_by_PET_MAD": {"cell_angstrom": [[-7.362, 0.0, 0.0], [0.0, -10.337, 0.0], [0.0, 0.0, 29.679]], "elements": ["O", "O", "O", "O", "Y", "Y", "O", "O", "Al", "Al", "Al", "Al", "O", "O", "Y", "Y", "O", "O", "O", "O", "O", "O", "O", "O", "Y", "Y", "O", "O", "Al", "Al", "Al", "Al", "O", "O", "Y", "Y", "O", "O", "O", "O", "O", "O", "O", "O", "Y", "Y", "O", "O", "Al", "Al", "Al", "Al", "O", "O", "Y", "Y", "O", "O", "O", "O", "O", "O", "O", "O", "Y", "Y", "O", "O", "Al", "Al", "Al", "Al", "O", "O", "Y", "Y", "O", "O", "O", "O", "Pt", "Pt", "Pt", "Pt", "Pt", "Pt", "Pt", "Pt", "Pt", "Pt", "Pt", "Pt", "Pt", "Pt", "Pt", "Pt", "Pt", "Pt", "Pt", "Pt", "Pt", "Pt", "Pt", "Pt", "Pt", "Pt", "Pt", "Pt", "Pt", "Pt", "Pt", "Pt", "Pt", "Pt", "Pt", "Pt", "Pt", "Pt", "Pt", "Pt", "Pt", "Pt", "Pt", "Pt"], "positions_angstrom": [[-7.246, -3.524, 5.5], [-7.246, -8.692, 5.5], [-3.8, -3.524, 5.5], [-3.8, -8.693, 5.5], [-1.842, -2.726, 6.146], [-1.842, -7.895, 6.146], [-5.522, -0.428, 6.19], [-5.522, -5.597, 6.19], [-7.26, -5.041, 6.499], [-7.26, -10.21, 6.499], [-3.785, -5.041, 6.499], [-3.785, -10.21, 6.499], [-1.841, -4.952, 6.425], [-1.841, -10.12, 6.425], [-5.522, -2.613, 6.552], [-5.522, -7.782, 6.552], [-3.39, -1.499, 7.439], [-3.39, -6.668, 7.439], [-0.292, -1.499, 7.439], [-0.292, -6.668, 7.439], [-4.002, -4.132, 8.054], [-4.002, -9.301, 8.054], [-7.042, -4.132, 8.054], [-7.042, -9.301, 8.054], [-1.841, -0.115, 8.748], [-1.841, -5.284, 8.748], [-5.522, -2.137, 8.93], [-5.522, -7.305, 8.93], [-7.33, -2.571, 9.038], [-7.33, -7.74, 9.038], [-3.714, -2.571, 9.038], [-3.714, -7.74, 9.038], [-1.841, -2.997, 9.087], [-1.841, -8.166, 9.087], [-5.522, -5.116, 9.427], [-5.522, -10.284, 9.427], [-0.323, -1.067, 10.169], [-0.323, -6.236, 10.169], [-3.358, -1.067, 10.169], [-3.358, -6.236, 10.169], [-7.051, -3.641, 10.688], [-7.055, -8.809, 10.676], [-3.995, -3.645, 10.689], [-3.996, -8.808, 10.683], [-1.833, -2.54, 11.394], [-1.841, -7.7, 11.384], [-5.519, -0.423, 11.655], [-5.523, -5.597, 11.67], [-0.014, -5.17, 11.791], [-0.006, -10.341, 11.774], [-3.67, -5.18, 11.777], [-3.669, -10.346, 11.764], [-1.843, -4.739, 11.908], [-1.841, -9.907, 11.888], [-5.518, -2.669, 12.076], [-5.542, -7.847, 12.069], [-3.369, -1.565, 12.768], [-3.371, -6.736, 12.785], [-0.3, -1.557, 12.784], [-0.331, -6.72, 12.797], [-3.988, -4.149, 13.452], [-4.002, -9.317, 13.424], [-7.025, -4.129, 13.439], [-7.048, -9.296, 13.411], [-1.812, -0.03, 14.164], [-1.879, -5.179, 14.224], [-5.49, -2.25, 14.348], [-5.561, -7.453, 14.332], [-0.042, -2.515, 14.344], [-0.1, -7.698, 14.342], [-3.582, -2.528, 14.318], [-3.611, -7.728, 14.307], [-1.81, -3.003, 14.478], [-1.85, -8.214, 14.53], [-5.538, -5.263, 14.851], [-5.482, -0.033, 14.886], [-0.139, -0.938, 15.313], [-0.279, -6.174, 15.38], [-3.386, -1.04, 15.349], [-3.539, -6.277, 15.366], [-3.845, -6.822, 17.392], [-8.426, -5.934, 17.392], [-5.846, -4.92, 17.577], [-4.522, -9.61, 17.468], [-1.893, -8.766, 17.415], [-6.609, -7.995, 17.406], [-5.314, -12.571, 17.512], [-2.748, -11.69, 17.35], [-7.447, -10.837, 17.366], [-3.24, -14.377, 17.402], [-7.936, -13.552, 17.397], [-5.41, -6.552, 19.683], [-2.678, -5.569, 19.644], [-7.443, -4.616, 19.748], [-6.137, -9.367, 19.679], [-3.405, -8.345, 19.686], [-8.086, -7.467, 19.7], [-6.807, -12.144, 19.719], [-4.118, -11.186, 19.717], [-8.804, -10.271, 19.652], [-4.723, -14.027, 19.763], [-2.106, -13.032, 19.644], [-6.994, -6.167, 21.913], [-4.317, -5.228, 21.913], [-1.64, -4.288, 21.913], [-7.663, -8.987, 21.913], [-4.986, -8.047, 21.913], [-2.309, -7.107, 21.913], [-8.332, -11.806, 21.913], [-5.655, -10.866, 21.913], [-2.978, -9.926, 21.913], [-6.324, -13.685, 21.913], [-3.647, -12.746, 21.913], [-3.87, -6.794, 24.18], [-8.556, -5.854, 24.18], [-5.878, -4.914, 24.18], [-4.54, -9.613, 24.18], [-1.863, -8.673, 24.18], [-6.548, -7.734, 24.18], [-5.209, -12.432, 24.18], [-2.532, -11.492, 24.18], [-7.217, -10.553, 24.18], [-3.201, -14.312, 24.18], [-7.886, -13.372, 24.18]]}, "structure_relaxed_by_DFT": {"cell_angstrom": [[-7.362, 0.0, 0.0], [0.0, -10.337, 0.0], [0.0, 0.0, 29.679]], "elements": ["O", "O", "O", "O", "Y", "Y", "O", "O", "Al", "Al", "Al", "Al", "O", "O", "Y", "Y", "O", "O", "O", "O", "O", "O", "O", "O", "Y", "Y", "O", "O", "Al", "Al", "Al", "Al", "O", "O", "Y", "Y", "O", "O", "O", "O", "O", "O", "O", "O", "Y", "Y", "O", "O", "Al", "Al", "Al", "Al", "O", "O", "Y", "Y", "O", "O", "O", "O", "O", "O", "O", "O", "Y", "Y", "O", "O", "Al", "Al", "Al", "Al", "O", "O", "Y", "Y", "O", "O", "O", "O", "Pt", "Pt", "Pt", "Pt", "Pt", "Pt", "Pt", "Pt", "Pt", "Pt", "Pt", "Pt", "Pt", "Pt", "Pt", "Pt", "Pt", "Pt", "Pt", "Pt", "Pt", "Pt", "Pt", "Pt", "Pt", "Pt", "Pt", "Pt", "Pt", "Pt", "Pt", "Pt", "Pt", "Pt", "Pt", "Pt", "Pt", "Pt", "Pt", "Pt", "Pt", "Pt", "Pt", "Pt"], "positions_angstrom": [[-7.246, -3.524, 5.5], [-7.246, -8.692, 5.5], [-3.8, -3.524, 5.5], [-3.8, -8.693, 5.5], [-1.842, -2.726, 6.146], [-1.842, -7.895, 6.146], [-5.522, -0.428, 6.19], [-5.522, -5.597, 6.19], [-7.26, -5.041, 6.499], [-7.26, -10.21, 6.499], [-3.785, -5.041, 6.499], [-3.785, -10.21, 6.499], [-1.841, -4.952, 6.425], [-1.841, -10.12, 6.425], [-5.522, -2.613, 6.552], [-5.522, -7.782, 6.552], [-3.39, -1.499, 7.439], [-3.39, -6.668, 7.439], [-0.292, -1.499, 7.439], [-0.292, -6.668, 7.439], [-4.002, -4.132, 8.054], [-4.002, -9.301, 8.054], [-7.042, -4.132, 8.054], [-7.042, -9.301, 8.054], [-1.841, -0.115, 8.748], [-1.841, -5.284, 8.748], [-5.522, -2.137, 8.93], [-5.522, -7.305, 8.93], [-7.33, -2.571, 9.038], [-7.33, -7.74, 9.038], [-3.714, -2.571, 9.038], [-3.714, -7.74, 9.038], [-1.841, -2.997, 9.087], [-1.841, -8.166, 9.087], [-5.522, -5.116, 9.427], [-5.522, -10.284, 9.427], [-0.323, -1.067, 10.169], [-0.323, -6.236, 10.169], [-3.358, -1.067, 10.169], [-3.358, -6.236, 10.169], [-7.049, -3.641, 10.68], [-7.054, -8.809, 10.667], [-3.993, -3.644, 10.682], [-3.992, -8.807, 10.674], [-1.83, -2.536, 11.397], [-1.838, -7.7, 11.377], [-5.516, -0.417, 11.655], [-5.521, -5.593, 11.671], [-0.013, -5.164, 11.782], [-0.002, -10.336, 11.766], [-3.666, -5.174, 11.768], [-3.666, -10.342, 11.756], [-1.841, -4.734, 11.891], [-1.838, -9.905, 11.87], [-5.516, -2.665, 12.068], [-5.539, -7.843, 12.052], [-3.371, -1.556, 12.762], [-3.365, -6.729, 12.771], [-0.289, -1.547, 12.776], [-0.33, -6.713, 12.783], [-3.982, -4.148, 13.433], [-3.99, -9.311, 13.403], [-7.019, -4.124, 13.417], [-7.042, -9.289, 13.387], [-1.806, -0.032, 14.151], [-1.87, -5.172, 14.212], [-5.484, -2.262, 14.345], [-5.553, -7.46, 14.314], [-0.037, -2.506, 14.335], [-0.096, -7.69, 14.315], [-3.574, -2.531, 14.305], [-3.603, -7.721, 14.278], [-1.802, -2.994, 14.437], [-1.845, -8.216, 14.522], [-5.53, -5.261, 14.809], [-5.461, -0.034, 14.849], [-0.119, -0.915, 15.285], [-0.263, -6.17, 15.343], [-3.377, -1.043, 15.326], [-3.532, -6.273, 15.335], [-3.831, -6.782, 17.358], [-8.384, -5.883, 17.349], [-5.793, -4.851, 17.523], [-4.491, -9.568, 17.423], [-1.857, -8.716, 17.395], [-6.569, -7.934, 17.382], [-5.244, -12.488, 17.474], [-2.675, -11.614, 17.32], [-7.351, -10.756, 17.318], [-3.183, -14.318, 17.346], [-7.882, -13.487, 17.359], [-5.425, -6.541, 19.599], [-2.697, -5.569, 19.577], [-7.449, -4.633, 19.661], [-6.161, -9.4, 19.594], [-3.418, -8.341, 19.63], [-8.09, -7.461, 19.629], [-6.801, -12.175, 19.647], [-4.116, -11.178, 19.648], [-8.814, -10.288, 19.582], [-4.703, -14.016, 19.688], [-2.094, -13.047, 19.587], [-7.021, -6.189, 21.812], [-4.344, -5.25, 21.812], [-1.666, -4.31, 21.812], [-7.69, -9.008, 21.812], [-5.013, -8.069, 21.812], [-2.336, -7.129, 21.812], [-8.359, -11.828, 21.812], [-5.682, -10.888, 21.812], [-3.005, -9.948, 21.812], [-6.351, -13.707, 21.812], [-3.674, -12.767, 21.812], [-3.897, -6.816, 24.078], [-8.582, -5.876, 24.078], [-5.905, -4.936, 24.078], [-4.567, -9.635, 24.078], [-1.89, -8.695, 24.078], [-6.574, -7.756, 24.078], [-5.236, -12.454, 24.078], [-2.559, -11.514, 24.078], [-7.244, -10.575, 24.078], [-3.228, -14.334, 24.078], [-7.913, -13.394, 24.078]]}, "run_times": ["search of a film's placings with PET-MAD (124 atoms): 75 s on 16 vCPUs (AMD EPYC).", "r²SCAN+rVV10 relaxation of a slab, 5 runs (44 to 124 atoms): 71 to 392 s each on 16 vCPUs (AMD EPYC).", "r²SCAN+rVV10 levels of a slab (124 atoms): 125 s on 16 vCPUs (AMD EPYC)."]}